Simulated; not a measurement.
{"series": "The size of As on a site of Si in metals", "what_changes": "the host", "about": "These values are gathered from the members' own records, and the series may have further members that aren't given here. A pair of members is compared in the methods that have both. The methods disagree on it if two put it in opposite orders, each by more than any stated margin, and it's otherwise too close to tell if one is within that margin. Signs are counted likewise. A percentage is null where the mean size is within the margin. Agreement between methods doesn't show that they're right.", "quantities": [{"quantity": "the relaxation volume, in Å³", "methods_and_checks": ["Plane-wave PAW DFT, from supercells' stresses, with each method on its own lattice. On about 4×4×4 k-points the main method (PBEsol, or RPBE in Fe, Co and Ni) missed 63 measured volumes of solutes and vacancies in elemental metals by just over 25% of their mean size on average, with every clear sign right, which narrowly fails a mark that was set beforehand. It was worst in iron and for both vacancies that were checked, whose contractions came out about twice the measured ones. No compound was checked. The series' departures from straight lines depend on the k-mesh, and are unsure."], "members": [{"member": "B20 CoSi", "PBEsol": 2.8, "r²SCAN": 3.1, "RPBE": 3.4}, {"member": "C11b MoSi2", "PBEsol": 2.6, "r²SCAN": 3.0, "RPBE": 3.1}, {"member": "C54 TiSi2", "PBEsol": 1.9, "r²SCAN": 2.4, "RPBE": 2.5}, {"member": "fluorite-type CoSi2", "PBEsol": 2.7, "r²SCAN": 2.8, "RPBE": 3.3}, {"member": "fluorite-type NiSi2", "PBEsol": 5.1, "r²SCAN": 5.8, "RPBE": 5.9}, {"member": "orthorhombic NiSi", "PBEsol": 3.4, "r²SCAN": 3.8, "RPBE": 4.0}], "agreement": {"margin": 0.7, "all methods": {"on_each_member's_sign": {"agree": 6, "disagree": 0}, "on_each_pair's_order": {"agree": 7, "disagree": 0, "too_close_to_tell": 8}}, "r²SCAN against PBEsol": {"on_each_member's_sign": {"agree": 6, "disagree": 0}, "on_each_pair's_order": {"agree": 7, "disagree": 0, "too_close_to_tell": 8}, "mean_difference": 0.4, "mean_absolute_difference_as_percent_of_the_mean_size": 13.0, "mean_absolute_difference_in_changes_between_members_as_percent_of_their_mean_size": 19.5}, "RPBE against PBEsol": {"on_each_member's_sign": {"agree": 6, "disagree": 0}, "on_each_pair's_order": {"agree": 9, "disagree": 0, "too_close_to_tell": 6}, "mean_difference": 0.617, "mean_absolute_difference_as_percent_of_the_mean_size": 20.0, "mean_absolute_difference_in_changes_between_members_as_percent_of_their_mean_size": 8.1}}}]}